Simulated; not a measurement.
{"formula": "CsRa2Co2F9", "space_group": "R3m", "property": "refractive index and optical absorption", "method": {"name": "r²SCAN+U by independent particles, moved to HSE06's gap, without excitons, local fields, phonons or spin–orbit coupling", "program": "dft", "known_error": "We have no test on magnets, and in our tests on 54 other crystals with direct gaps over 1.2 eV, it missed the refractive index measured below the gap by 3% on average."}, "notes": ["In a magnet one shift for all transitions is crude, and those within an ion's own shell, which colour many such crystals, are missing.", "The onsets share the error of HSE06's gap. In our tests on 44 magnetic insulators of 3d metals, HSE06 missed the measured gap, mostly an edge of absorption, by 0.7 eV on average, and was usually too wide.", "Coordinates of k are in the reciprocal axes of the conventional cell.", "The remaining notes are on the crystal's structure and ground state.", "Nearly all the compounds of Ra from which the hull is built are copies of like elements' compounds, so a missing competing phase is likelier than usual.", "In our tests on five chlorides and bromides, the gap in r²SCAN with a U was up to 1.5 eV too narrow. We have tested no fluoride, whose gap may be several eV too narrow.", "r²SCAN+U can choose the wrong magnetic order, or give one to a crystal that really has none."], "values": {"refractive_index_at_long_wavelengths": 1.59, "electronic_permittivity": 2.54, "refractive_index_at_589_nm": 1.61, "refractive_index_at_589_nm_by_polarisation": {"across c": 1.61, "along c": 1.6}, "birefringence_at_long_wavelengths": 0.009, "birefringence_at_589_nm": 0.01, "abbe_number": 81, "onset_of_direct_absorption_at_1_per_μm_eV": 6.05, "onset_above_band_gap_eV": 0.89, "onset_of_direct_absorption_at_10_per_μm_eV": 7.11, "direct_absorption_at_589_nm_per_μm": 0, "efficiency_of_an_ideal_solar_cell_0.5_μm_thick_by_direct_absorption_percent": 0.0}, "structure": {"cell": {"a": 5.977, "c": 21.562}, "sites": [["Cs", "3a", 0, 0, 0], ["Ra", "3a", 0, 0, 0.2154], ["Ra", "3a", 0, 0, 0.4228], ["Co", "3a", 0, 0, 0.6085], ["Co", "3a", 0, 0, 0.8249], ["F", "9b", 0.1604, 0.8396, 0.545], ["F", "9b", 0.1638, 0.8362, 0.3185], ["F", "9b", 0.1667, 0.8333, 0.7795]], "relaxed_in": "r²SCAN+U (U = 2.3 eV on Co)", "starting_structure": "a guess, made by putting other elements into another crystal's structure, with its cell estimated from like compounds, by learned potentials and a fit to DFT's volumes"}, "ground_state": {"method": "r²SCAN+U", "program": "dft", "energy_above_hull_meV_per_atom": 0, "magnetic_order": "ferrimagnetic"}, "notes_on_the_results": {"notes": ["Every transition is moved up by 1.14 eV, which makes the least direct gap 5.21 eV, as in HSE06. The band gap in HSE06 is 5.16 eV, and without a phonon or the flip of a spin nothing is absorbed between the two.", "The transition across r²SCAN+U's least direct gap, at the zone-boundary point k = (0, 0.5, 1), is forbidden or nearly so: its Kane energy 2|p|²/m is under 0.01 eV. No transition at that point up to 3.0 eV higher has a mean Kane energy of 1 eV.", "Direct absorption that is under 1 per μm, but can still matter in a thick piece, begins at the least direct gap of 5.21 eV.", "Some polarisation reaches 1 per μm at 6.04 eV, and at 6.24 eV all of them do, a spread of 0.20 eV. By axis, it is first reached at 6.04 eV across c and 6.18 eV along c. In between, the strongest absorption falls back to 0.72 per μm, at 6.17 eV.", "Up to 12 eV, the mean ε₂, smoothed by 0.1 eV, has peaks of 0.52 at 7.3 eV and 1.5 at 9.7 eV.", "The remaining notes are on the crystal's structure and ground state.", "Its opposed Co moments are equal, as in an antiferromagnet, and it counts as ferrimagnetic only because no symmetry relates their sites."]}, "run_times": {"this_property": ["HSE06 single point with band energies (14 atoms, 25 k-points, bands at 3 k-points, spin-polarised): 37 s on 32 vCPUs (Intel Xeon).", "r²SCAN+U single point with independent-particle optics, 2 runs (14 atoms, 196 k-points, spin-polarised): 3.4 min (1 k-point for the optics, 46 empty bands) and 36 min (67 empty bands, k·p interpolation between the k-points) on 4 vCPUs (Intel Xeon).", "Together these used 2.9 vCPU-hours."]}}